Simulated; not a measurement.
{"formula": "HfGe2O6", "space_group": "C2/c", "property": "surface energy and band edges", "of": {"face": "(1 1 0)", "termination": "GeO2, with O at 0.16 Å beneath it as cut"}, "method": {"name": "r²SCAN on a slab, with HSE06 for the band edges that are marked so", "program": "dft", "known_error": "In our tests on ten faces, ionisation energies were on average 0.4 eV off in HSE06 and 0.8 in r²SCAN, and up to 1.1 and 1.7 too low (MgO), and seven faces' affinities 0.3 and 0.4 eV off on average, and up to 0.9 and 1.2; the surface energy is untested."}, "notes": ["The band edges are the crystal's own, and leave out the face's states in the gap.", "The cut breaks 5.3 Ge–O (1.73 Å) bonds per nm², for the two new faces together.", "The slab is bare and stoichiometric. A learned potential (PET-OMat) chose its cut and starting positions, from which r²SCAN relaxed it, with its middle held. A reconstruction may have been missed.", "The values leave out spin–orbit coupling.", "The remaining notes are on the crystal's structure and ground state.", "The gap in r²SCAN is typically 20 to 30% too narrow, by our tests."], "structure": {"cell": {"a": 10.187, "b": 9.296, "c": 5.649, "beta": 109.46}, "sites": [["Hf", "4e", 0, 0.107, 0.25], ["Ge", "8f", 0.2012, 0.417, 0.2505], ["O", "8f", 0.1147, 0.0627, 0.6298], ["O", "8f", 0.134, 0.4913, 0.953], ["O", "8f", 0.1456, 0.2405, 0.2303]], "relaxed_in": "r²SCAN", "starting_structure": "a calculated one from the Alexandria database", "slab": {"atoms": 54, "thickness_A": 20.0, "surface_cell": {"a": 5.65, "b": 6.9, "gamma": 75.8}}}, "values": {"surface_energy_J_per_m2": 0.92, "ionisation_energy_eV": 8.28, "electron_affinity_eV": 3.53, "ionisation_energy_hse06_eV": 9.15, "electron_affinity_hse06_eV": 3.18, "gap_at_face_eV": 4.02, "filled_surface_states_above_valence_top_eV": 0.29, "empty_surface_states_below_conduction_bottom_eV": 0.44, "tensile_surface_stress_averaged_over_directions_N_per_m": 1.6, "outer_atoms_move_out_from_slab_middle_A": {"Ge": 0.01, "O": {"least": 0.24, "greatest": 0.48}}}, "ground_state": {"method": "r²SCAN", "program": "dft", "energy_above_hull_meV_per_atom": 63, "magnetic_order": "none"}, "notes_on_the_results": {"notes": ["Relaxing forms new Ge–O bonds of 1.77 Å in place of severed ones.", "Another cut of this face gives 0.94 J/m²."]}, "run_times": {"this_property": ["The learned potential PET-OMat, first guess at the structure, which DFT may not use (18 atoms): 10 s on 4 vCPUs (AMD EPYC).", "The learned potential PET-OMat, screening and relaxations of candidate slabs, 4 runs: from 2.7 min (at most 128 atoms, 1 face) to 13 min (at most 128 atoms, 14 faces) on 16 vCPUs, summing to 25 min.", "r²SCAN relaxation in a fixed cell, 8 runs (cell with vacuum): from 12 s (36 atoms, 9 k-points, 6 steps) to 59 s (90 atoms, 6 k-points, 7 steps) on 16 vCPUs (AMD EPYC), summing to 4.5 min.", "r²SCAN single point, 12 runs (cell with vacuum): from 10 s (54 atoms, 6 k-points) to 64 s (90 atoms, 12 k-points) on 16 vCPUs (AMD EPYC), summing to 5.6 min.", "r²SCAN single point, 2 runs (36 atoms, 6 k-points, cell with vacuum): 23 to 26 s each on 4 vCPUs (AMD EPYC).", "r²SCAN single point, 5 runs: from 11 s (18 atoms, 48 k-points) to 2.8 min (54 atoms, 12 k-points, cell with vacuum) on 4 vCPUs, summing to 4.6 min.", "r²SCAN single point with band energies, 5 runs (cell with vacuum): from 52 s (54 atoms, 12 k-points, bands at 29 k-points) to 1.7 min (90 atoms, 12 k-points, bands at 18 k-points) on 16 vCPUs (AMD EPYC), summing to 6.1 min.", "r²SCAN single point with band energies, 2 runs (18 atoms, bands at 1 k-point): 10 s (24 k-points) and 10 s (36 k-points) on 4 vCPUs (AMD EPYC).", "HSE06 single point, 6 runs: from 14 s (18 atoms, 24 k-points) to 1.9 min (54 atoms, 6 k-points, cell with vacuum) on 16 vCPUs (AMD EPYC), summing to 6.0 min.", "r²SCAN relaxation in a fixed cell, 2 runs (54 atoms, 6 k-points, cell with vacuum): 63 s (7 steps) and 68 s (6 steps) on 4 vCPUs.", "Together these used 13 vCPU-hours.", "These runs were for 5 cuts of its faces together."]}}